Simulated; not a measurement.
{"step": "Ru(acac)2(CO)2* → Ru(acac)2(CO)* + CO*", "covered_by": "Al*, 24 in the cell, or 14.9 a nm²", "abbreviations": {"acac": "acetylacetonate, C5H7O2"}, "face": "RuAl(100)", "about": "Part of a network of reactions for the thermal atomic layer deposition of RuAl on itself. The slab was cut from the crystal at rev-vdW-DF2's lattice (a = 2.993 Å), and is 8.8 Å thick, with its lowest 57% of atoms held and Al outermost. In rev-vdW-DF2 it had the lowest surface energy of 8 endings of 5 low-index faces that aren't polar, each in its smallest cell, at chemical potentials midway between those of the film's equilibria with its two neighbouring solids. In rev-vdW-DF2's tests of this slab with Cl, CO and an adatom, a finer k-mesh than the energies' moved an energy of adsorption by up to 0.02 eV (0.9%), a wider cell (where the site was the same) by 0.02 eV (0.9%), and more held layers by 0.02 eV (1.2%), where the percentages are of those energies' mean size.", "method": "Plane-wave PAW DFT in our DFT code. rev-vdW-DF2 made the structures and vibrations, from starts that learned potentials proposed, and r²SCAN+rVV10, optB88-vdW and RPBE are single points on those structures. optB88-vdW is close kin to rev-vdW-DF2, so their agreement shows little. RPBE has no dispersion, so it binds large fragments too weakly, to the slab and to each other. A star marks what is adsorbed. Energies are electronic, with no zero-point energy unless they say so. PET-MAD ran with D3 dispersion. The slab is Al72Ru54, with its lowest 72 atoms held, in a cell of 1.61 nm² by 32.5 Å, with a dipole correction. Its k-mesh is 2×2 shifted for structures and 3×3 for energies, which are extrapolated from a Gaussian smearing of 0.2 eV. Each energy had a search for lower electronic states. rev-vdW-DF2's also tested for a magnet, and the other methods have spin only where it found one. In a bond or a structure the slab's atoms are marked (s) and the layer's (l), and z is from the slab's highest atom under the layer alone. Atoms count as bonded within 1.22 times the sum of their covalent radii plus 0.1 Å, and hollows of different stacking aren't told apart. Wavenumbers are with the slab held still, so by the reduced mass the stretch of a bond to one of its atoms is too low, by up to about half where that atom is much the lighter. The layer is held still too, so the stretch of a heavy atom's bond to one of its light atoms can be several times too low. The layer serves as the surface. Its atoms stay near their places in the lowest arrangement found in which all touch the slab, and none of the slab's moves by over about 1.8 Å. Each energy is taken against that layer alone. Whatever the equation names is added to the whole layer. Whether such a layer would form, or last at a process's temperature, isn't tested here. Each reactant and product is at its lowest found, in a cell of its own with the whole layer. But Ru(acac)2(CO)2* was sought by landing the free molecule, so a lower form may lie behind a barrier. A path may pass through such a form, and the values still count from the given one.", "the_layer_alone_in_rev-vdW-DF2": {"copies_by_their_bonds": {"Al to 4 Al and 1 Ru": 12, "Al to 4 Al": 6, "no bond to the slab": 6}, "contacts_of_bonding_length_between_copies": {"Al–Al": 60}}, "search": "The learned potential PET-MAD began 18 scans and 40 guesses with the bonds half made, and refined the lowest. DFT tried 2 of its lowest paths, and a lower one may exist. Moves between sites are taken to be faster than the step.", "known_errors": ["Against 15 barriers of small molecules on Ru, Rh, Ir and NiAl, derived from measurements (three are those of functionals that match molecular beams, one of them RPBE), the mean absolute error was 0.41 eV (46% of the mean size) in rev-vdW-DF2, 0.50 (55%) in r²SCAN+rVV10, 0.35 (39%) in optB88-vdW and 0.16 (18%) in RPBE. On average rev-vdW-DF2 put the 7 from the gas 0.56 eV (77%) too low, the 5 splittings on the surface 0.29 eV (31%) too low and the 3 recombinations 0.28 eV (22%) too high. In rev-vdW-DF2, 29 differences between them of over 0.2 eV (0.87 on average) were 58% off, and 86% had the right sign. So rev-vdW-DF2 missed our pass mark (0.2 eV and 25%, with differences under 50% off and 85% right in sign). RPBE met it. Trends between faces are barely tested. No measured case had a halogen, a precursor or a large ligand, or was on Mo or a silicide.", "In all 26 whole reactions that were checked against tabulated enthalpies (of metal halides, carbonyls and RuO₄), all four methods put the way from the gaseous precursor to the film too far uphill, by a mean 1.6 to 1.9 eV a molecule (47% to 57% of the mean size). Their spread doesn't show this error, and how it's shared among the steps is unknown.", "That check is of clean faces. Among spectators only two values were checked, water's binding among O on Ru and CO's barrier to burning among O on Rh (with 0.44 of a layer, against the measured 0.5), and the mean absolute error was 0.18 eV (20% of the mean size) in rev-vdW-DF2, 0.33 (37%) in r²SCAN+rVV10, 0.18 (21%) in optB88-vdW and 0.27 (30%) in RPBE. These are too few for a pass.", "A lower arrangement may exist. A fragment that is no step's reactant has seldom had such a start.", "Of 161 random states and tops on covered faces, a search twice as long from another seed found one lower by over 0.1 eV for 29 (18%), by 1.12 eV at most, and only a higher one for 25. It found one for 1 of the 2 that had none.", "In 14 random cases with no spin in the narrower cells, VASP's r²SCAN+rVV10 gave the saddles' heights over their two ends within 0.008 eV of this program's on average (1.0% of their mean size), and 0.04 eV at worst."], "outcome": "The top is a saddle that was converged on DFT's forces, with a negative curvature along its mode. DFT relaxations from its two sides gave the structures before and after it. Those could stop at 0.05 eV/Å, so either may be a shelf and no true minimum.", "top_above_the_reactants_eV": {"covered": {"rev-vdW-DF2": 0.94, "r²SCAN+rVV10": 1.07, "optB88-vdW": 0.94, "RPBE": 0.86, "range": "0.21 eV, 22% of their mean size (0.13 eV without RPBE)"}, "clean": {"rev-vdW-DF2": 0.93, "r²SCAN+rVV10": 0.96, "optB88-vdW": 0.9, "RPBE": 1.18}}, "top_above_the_free_molecule_eV": {"covered": {"rev-vdW-DF2": -0.56, "r²SCAN+rVV10": -0.6, "optB88-vdW": -0.85, "RPBE": 1.38, "range": "2.23 eV, 263% of their mean size (0.29 eV without RPBE)", "signs": "differ, but only by RPBE's"}, "clean": {"rev-vdW-DF2": -3.58, "r²SCAN+rVV10": -3.5, "optB88-vdW": -3.96, "RPBE": -1.02}}, "rise_of_the_top_from_the_clean_face_eV": {"rev-vdW-DF2": 3.02, "r²SCAN+rVV10": 2.9, "optB88-vdW": 3.11, "RPBE": 2.4, "range": "0.71 eV, 25% of their mean size (0.21 eV without RPBE)", "signs": "agree"}, "rates": {"about": "By transition-state theory, at kT/h over the highest in free energy of the top and the two sides, with no tunnelling, diffusion or count of equivalent paths. Where two fragments meet, a constant is per site, and is to be multiplied by both coverages. The adsorbate's atoms vibrate harmonically on a rigid slab, with imaginary modes and those under 50 cm⁻¹ raised to that, which understates the entropy of what is loosely bound. They leave out the layer's own vibrations and the entropy of its arrangements. The products apart have no energy here, so no rise to them is counted.", "°C": [200, 300, 400], "forward": {"rev-vdW-DF2_zero_point_change_to_the_top_eV": -0.02, "rev-vdW-DF2_prefactor_over_the_top_at_300_°C_per_s": "1.4e+13", "log10_rate_constant_per_s": {"rev-vdW-DF2": [3.3, 5.0, 6.3], "r²SCAN+rVV10": [1.9, 3.9, 5.3], "optB88-vdW": [3.3, 5.1, 6.3], "RPBE": [4.1, 5.7, 6.8], "range": [2.2, 1.8, 1.5], "range_without_RPBE": [1.4, 1.2, 1.0]}}, "from_the_gas": {"about": "Of an ideal gas that is trapped at every collision, and then either leaves or takes this step, on 15 sites a nm².", "collisions_per_site_and_s_at_10_Pa": [4300.0, 3900.0, 3600.0], "log10_chance_per_collision": {"rev-vdW-DF2": [-0.8, -1.8, -2.5], "r²SCAN+rVV10": [-0.5, -1.5, -2.2], "optB88-vdW": [0.0, -0.1, -0.5], "RPBE": [-21.4, -18.8, -17.0], "range": [21.4, 18.7, 16.5], "range_without_RPBE": [0.8, 1.7, 2.0]}}}, "in_rev-vdW-DF2": {"apart": {"Ru(acac)2(CO)2*": "Ru to 2 Al; O to 1 Al (×2); C to 3 Al; O to 2 Al"}, "along_the_path": {"before": {"eV_against_the_top_on_the_structures_mesh": -0.95, "parting_Ru1–C30_Å": 2.02, "bonded": "Ru to 2 Al; O to 1 Al (×2); C to 3 Al; O to 2 Al"}, "top": {"eV_against_the_top_on_the_structures_mesh": 0.0, "parting_Ru1–C30_Å": 3.04, "bonded": "Ru to 2 Al; O to 1 Al (×3); C to 2 Al"}, "after": {"eV_against_the_top_on_the_structures_mesh": -0.63, "parting_Ru1–C30_Å": 4.01, "bonded": "Ru to 2 Al; O to 1 Al (×2); C to 4 Al"}}, "at_the_top": {"bonds_to_the_slab_Å": {"Ru1–Al(l)": [2.54, 2.96], "O7–Al(l)": [2.03], "O21–Al(l)": [1.89], "C30–Al(l)": [2.0, 2.02], "O31–Al(l)": [1.9]}, "own_bonds_Å": {"C2–C6": 1.5, "Ru1–O7": 2.06, "C6–O7": 1.31, "C6–C8": 1.39, "C8–C10": 1.42, "C10–C11": 1.51, "Ru1–O15": 2.13, "C10–O15": 1.27, "C16–C20": 1.49, "Ru1–O21": 2.21, "C20–O21": 1.35, "C20–C22": 1.37, "C22–C24": 1.44, "C24–C25": 1.5, "Ru1–O29": 2.04, "C24–O29": 1.26, "C30–O31": 1.31, "Ru1–C32": 1.82, "C32–O33": 1.17}, "bader_charge_e": -3.08, "bader_charges_e": {"Ru1": 0.69, "C2": 0.01, "C6": 0.66, "O7": -1.25, "C8": -0.04, "C10": 0.8, "C11": 0.02, "O15": -1.09, "C16": 0.02, "C20": 0.57, "O21": -1.32, "C22": -0.03, "C24": 0.81, "C25": 0.02, "O29": -1.06, "C30": -0.68, "O31": -1.29, "C32": 0.85, "O33": -1.14}, "work_function_eV": {"the_layer_alone": 4.27, "with_it": 3.4}, "wavenumbers_cm-1": "101i 31 35 39 43 48 56 59 65 79 93 95 102 119 140 144 166 174 183 189 210 222 229 237 250 258 287 289 308 327 405 412 418 423 436 504 512 524 525 534 556 577 589 623 640 660 664 783 783 898 915 921 939 988 997 1000 1006 1010 1012 1012 1014 1156 1172 1191 1225 1240 1335 1338 1343 1345 1351 1370 1401 1405 1405 1420 1420 1422 1427 1430 1487 1491 1549 1576 1918 2905 2923 2925 2950 2956 2971 3002 3012 3042 3045 3051 3054 3095 3106", "structure_Å": "Ru1 0.00 0.00 5.58; C2 -4.22 1.04 5.29; H3 -4.96 1.38 6.02; H4 -4.55 0.09 4.84; H5 -4.16 1.78 4.47; C6 -2.87 0.87 5.91; O7 -1.95 0.45 5.07; C8 -2.65 1.14 7.25; H9 -3.53 1.49 7.80; C10 -1.46 1.04 8.01; C11 -1.50 1.40 9.47; H12 -0.79 2.22 9.67; H13 -2.50 1.70 9.81; H14 -1.16 0.54 10.07; O15 -0.32 0.66 7.58; C16 1.09 4.14 6.33; H17 1.07 4.69 5.37; H18 1.82 4.61 7.01; H19 0.08 4.21 6.76; C20 1.40 2.70 6.08; O21 0.56 2.11 5.20; C22 2.45 2.03 6.66; H23 3.14 2.62 7.26; C24 2.74 0.63 6.54; C25 4.13 0.16 6.87; H26 4.11 -0.88 7.21; H27 4.62 0.80 7.61; H28 4.72 0.19 5.93; O29 1.94 -0.27 6.16; C30 1.95 -0.14 3.26; O31 2.79 -1.01 3.75; C32 -0.29 -1.79 5.74; O33 -0.38 -2.94 5.91; Al(l) -1.23 -0.50 3.42; Al(l) 1.18 1.70 3.46; Al(l) 1.00 -0.49 1.51; Al(l) 3.25 -2.15 2.30"}}, "notes": ["Ru(acac)2(CO)2* is bound differently on the clean face (O to 1 Al (×4); C to 1 Al), so the two faces' values are of unlike states.", "Ru(acac)2(CO)2* is taken as it lands from the gas, with no full bond from its Ru to the slab. A form with one may be much lower, and may be the one in which it lands on another face.", "The two faces' tops are bound in unlike ways, so their difference includes a change of path.", "In RPBE the reactant lies above the free molecule at this structure, so barriers and rates from that state mean little there."], "doubts": ["Some of these results are doubtful; see the notes after them."], "notes_on_the_results": {"doubts": ["Ru(acac)2(CO)2* had the program's warning on its electronic state: density in vacuum.", "In rev-vdW-DF2 2 of 5 starts of Ru(acac)2(CO)2* didn't stay as they were. The lowest of those became Ru(acac)(CO)2* + acac*, 2.24 eV below the given state, which may be short-lived.", "The layer itself may not last. In rev-vdW-DF2 a structure of it in which a copy rose out of contact with the slab lay 0.27 eV lower, and was set aside."]}, "run_times": ["a search for a fragment's layers with the learned potential PET-MAD (162 atoms): 1,801 s on 16 vCPUs (AMD EPYC).", "anneals by molecular dynamics, and relaxations with a learned potential, and not DFT (150 atoms): 136 s on one shared H100.", "relaxations with a learned potential, and not DFT (150 atoms): 1 s on one shared H100.", "rev-vdW-DF2 relaxation of a slab in our DFT code, 5 runs (150 atoms): 68 to 233 s each on 16 vCPUs (AMD EPYC, Intel Xeon).", "rev-vdW-DF2 single point on a slab in our DFT code, with a search for lower electronic states, 3 runs (150 atoms): 96 to 552 s each on 16 vCPUs (AMD EPYC, Intel Xeon).", "a search for a fragment's poses with the learned potential PET-MAD (183 atoms): 2,831 s on 16 vCPUs (AMD EPYC).", "a search for a step's saddles with the learned potential PET-MAD (183 atoms): 4,527 s on 16 vCPUs (Intel Xeon).", "rev-vdW-DF2 search for a saddle and its ends in our DFT code, with the learned potential PET-MAD choosing the steps (183 atoms): 2,511 s on 16 vCPUs (AMD EPYC).", "r²SCAN+rVV10 single point on a slab in our DFT code, with a search for lower electronic states, 2 runs (150 to 183 atoms): 295 to 682 s each on 16 vCPUs (AMD EPYC, Intel Xeon).", "optB88-vdW single point on a slab in our DFT code, with a search for lower electronic states, 2 runs (150 to 183 atoms): 149 to 342 s each on 16 vCPUs (AMD EPYC, Intel Xeon).", "RPBE single point on a slab in our DFT code, with a search for lower electronic states, 2 runs (150 to 183 atoms): 125 to 172 s each on 16 vCPUs (Intel Xeon).", "a run of our DFT code that needed more memory (183 atoms): 324 s on 16 vCPUs (AMD EPYC).", "rev-vdW-DF2 single point on a slab in our DFT code, with a search for lower electronic states (183 atoms): 285 s on 32 vCPUs (AMD EPYC).", "rev-vdW-DF2 force constants of an adsorbate by finite differences in our DFT code, 6 runs (183 atoms): 1,199 to 1,869 s each on 16 vCPUs (AMD EPYC, Intel Xeon)."]}